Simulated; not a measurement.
{"formula": "CaNi4O8", "space_group": "R-3m", "property": "thermal expansion", "method": {"name": "the quasi-harmonic approximation to first order (Grüneisen's relation), by finite displacements in r²SCAN+U", "program": "The DFT code for the forces and stresses, with our own scripts for the phonons and their sums", "known_error": "In our test of r²SCAN on 31 insulators without moments, mostly simple and all bonded in three dimensions, the mean coefficient near 300 K was typically 9% from the measured one, and nine in ten were within 20%, while the seven whose axes were compared, all uniaxial, were typically 1 × 10⁻⁶/K off along an axis and 4 at worst, which a crystal that expands more may exceed."}, "notes": ["The phonons are frozen waves at one special wavevector, in a supercell of 52 atoms, with the crystal pulled and pushed by up to 0.8%.", "The modes and the stiffness are kept as at 0 K, so above 300 K a real crystal's coefficient usually rises further than these do.", "The full quasi-harmonic approximation, which lets the crystal soften as it swells and here, as a simplification, takes each frequency as a straight line in the strain, tends to overshoot in insulators.", "The listed modes are at the volume of 0 K, and their Grüneisen parameters are for pressure from all sides. A single mode's is less sure than a group's, above all at a low frequency.", "Left out are defects, melting and other changes of phase, and any anharmonicity beyond the modes' shift with strain.", "The spins are held in their order of 0 K at every temperature, so the change of volume as that order is lost, as in Invar, is left out too, as is their heat capacity.", "Heat's excitation of an ion's low-lying d or f levels isn't calculated, so where such levels are unequally filled the axes can be far off.", "A mean coefficient is over the directions, and at one temperature unless a range is named. The bulk moduli are Reuss's bound. Those at 0 and 300 K are the static lattice's at those temperatures' volumes, so they have only the softening that comes from swelling. The modes are grouped by frequency, and their Grüneisen parameters are weighted by heat capacity. Those, the thermal pressures and any compliances are at the volume of 0 K with zero-point motion, and the mean coefficient is the thermal pressure over three times the modulus there.", "Wavevectors q are in the reciprocal axes of the conventional cell.", "The remaining notes are on the crystal's structure and ground state.", "In our tests on oxides of divalent Mn or Ni, the gap in r²SCAN with a U was mostly too narrow, by up to 1.8 eV.", "r²SCAN+U can choose the wrong magnetic order, or give one to a crystal that really has none."], "caution": "Some of these results are doubtful; see the notes after them.", "structure": {"cell": {"a": 5.662, "c": 16.746}, "sites": [["Ca", "3a", 0, 0, 0], ["Ni", "3b", 0, 0, 0.5], ["Ni", "9d", 0.5, 0, 0.5], ["O", "6c", 0, 0, 0.2233], ["O", "18h", 0.1557, 0.8443, 0.1073]], "relaxed_in": "r²SCAN+U (U = 2.4 eV on Ni)", "starting_structure": "a calculated one from the Materials Project"}, "values": {"mean_linear_expansion_at_300_K_1e-6_per_K": 6.0, "expansion_by_axis_at_300_K_1e-6_per_K": {"a": 5.0, "b": 5.0, "c": 7.8}, "thermal_pressure_by_axis_at_300_K_MPa_per_K": {"a": 2.1, "b": 2.1, "c": 1.5}, "compliances_at_0_K_per_TPa": {"S11 + S12": 3.07, "S13": -0.99, "S33": 8.22}, "mean_linear_expansion_by_temperature_1e-6_per_K": {"100 K": null, "200 K": 4.2, "300 K": 6.0, "400 K": 6.8, "500 K": 7.3, "700 K": 7.8, "1000 K": 8.1, "1300 K": 8.2}, "mean_linear_expansion_from_300_to_1000_K_1e-6_per_K": 7.5, "fully_quasi_harmonic_expansion_at_300_K_1e-6_per_K": 6.1, "mean_gruneisen_parameter_at_300_K": 0.71, "mean_frequency_by_third_of_the_modes_cm-1": {"lowest": 210, "middle": 483, "highest": 581}, "gruneisen_parameter_by_third_of_the_modes": {"lowest": 0.7, "middle": 0.8, "highest": 0.6}, "part_of_mean_expansion_by_third_of_the_modes_1e-6_per_K": {"lowest": 2.7, "middle": 2.0, "highest": 1.3}, "thermal_pressure_at_300_K_MPa_per_K": 1.7, "zero_point_swelling_percent_of_volume": 0.76, "volume_at_300_K_Å3_per_atom": 12.04, "density_at_300_K_g_per_cm3": 4.27, "static_bulk_modulus_GPa": 99, "bulk_modulus_at_0_K_GPa": 96, "bulk_modulus_at_300_K_GPa": 95, "heat_capacity_at_constant_pressure_at_300_K_J_per_K_mol_atoms": 17.6, "specific_heat_at_300_K_J_per_g_K": 0.568, "calculated_wavevectors": [{"at": "q = (1/4, 1/4, 3/4)", "modes_as_cm-1_and_gruneisen_parameter": [[91, -0.6], [130, 0.6], [144, 0.5], [172, 0.62], [176, 1.17], [189, 1.21], [222, 0.76], [231, 0.71], [241, 0.63], [255, 0.46], [271, 2.15], [300, 0.63], [313, 1.0], [354, 0.34], [390, 0.52], [448, 1.71], [458, 1.5], [488, 0.77], [491, 0.55], [506, 1.0], [512, 0.47], [516, 0.51], [523, 0.63], [526, 0.51], [532, 0.81], [534, 0.48], [539, 0.69], [546, 0.86], [553, 1.1], [565, 0.58], [566, 0.57], [573, 0.63], [576, 0.44], [579, 0.66], [582, 0.32], [603, 0.45], [615, 0.5], [620, 0.53], [634, 0.48]]}]}, "ground_state": {"method": "r²SCAN+U", "program": "dft", "energy_above_hull_meV_per_atom": 24, "magnetic_order": "antiferromagnetic"}, "notes_on_the_results": {"notes": ["As a check, a set that samples the zone more coarsely (one special wavevector, in a supercell of 26 atoms) gives a mean coefficient of 6.3 × 10⁻⁶/K and a mean Grüneisen parameter of 0.76, both at 300 K. Along an axis the two sets' coefficients differ by up to 0.8 × 10⁻⁶/K. Both sets were chosen by the learned potential PET-OMat, which gives 10.5 × 10⁻⁶/K for the mean coefficient at 300 K, on a structure that the potential relaxed and DFT didn't.", "At 100 K these wavevectors give a mean coefficient of 1.5 × 10⁻⁶/K, which may be far off and isn't counted as a result, since they stand poorly for the lowest modes.", "In the coarser set of wavevectors, the Grüneisen parameters of the groups of modes differ by up to 0.11, and their mean frequencies by up to 1%.", "Modes with a negative Grüneisen parameter cancel 3% of what the rest adds to the mean coefficient. In the coarser set that share is 0%.", "In DFT the crystal has no imaginary mode at the wavevectors that were calculated for these numbers, near the volume that zero-point motion gives it. It is stable throughout the zone in the learned potential PET-OMat, on a structure that the potential relaxed and DFT didn't.", "A separate calculation of its harmonic spectrum, by frozen waves, found no imaginary mode at its own wavevectors."]}, "run_times": {"this_property": ["The learned potential PET-OMat, relaxation, and quasi-harmonic phonons in supercells (13-atom unit cell): 75 s on 4 vCPUs (AMD EPYC).", "r²SCAN+U single point (26 atoms, 192 k-points, spin-polarised): 48 s on 16 vCPUs (AMD EPYC).", "r²SCAN+U single point, 155 runs (spin-polarised): from 27 s (26 atoms, 192 k-points) to 4.2 min (52 atoms, 100 k-points) on 16 vCPUs (AMD EPYC), summing to 6.2 h.", "Together these used 100 vCPU-hours."]}}